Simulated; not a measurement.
{"formula": "Bi2MgTiO6", "space_group": "P4mm", "property": "effective masses", "method": {"name": "r²SCAN without spin–orbit coupling or phonons, as the bare bands' conductivity masses, averaged over each edge's carriers at 300 K", "program": "The DFT code and BoltzTraP2 26.3.1", "known_error": "Without spin–orbit coupling, masses in compounds of Tl, Pb, Bi, Po or At can be far off, and in our tests on two lead chalcogenides were about four times the measured ones or more."}, "notes": ["A carrier's mass is the harmonic mean over directions.", "The distance to the next band is the least at one k-point, among the states within 0.1 eV of the edge.", "Spin–orbit coupling on its heavy atoms can change the masses markedly.", "The remaining notes are on the crystal's structure and ground state.", "The gap in r²SCAN is typically 20 to 30% too narrow, by our tests.", "With spin–orbit coupling a gap in r²SCAN is usually too narrow, so it needn't be nearer the real one than the gap without."], "structure": {"cell": {"a": 5.28, "c": 4.769}, "sites": [["Bi", "2c", 0.5, 0, 0], ["Mg", "1a", 0, 0, 0.4279], ["Ti", "1b", 0.5, 0.5, 0.4216], ["O", "1a", 0, 0, 0.8353], ["O", "1b", 0.5, 0.5, 0.7924], ["O", "4d", 0.2574, 0.2574, 0.2838]], "relaxed_in": "r²SCAN", "starting_structure": "a calculated one from the Alexandria database"}, "values": {"electron_mass_mₑ": 0.36, "electron_masses_by_direction_mₑ": {"in the ab plane": 0.35, "along c": 0.41}, "electron_density_of_states_mass_mₑ": 0.36, "effective_density_of_conduction_states_at_300_K_per_cm3": 5.4e+18, "conduction_bottom_at": "Z", "distance_to_the_next_conduction_band_eV": 0.96, "hole_mass_mₑ": 0.75, "hole_masses_by_direction_mₑ": {"in the ab plane": 0.53, "along c": 3.9}, "hole_density_of_states_mass_mₑ": 1.8, "effective_density_of_valence_states_at_300_K_per_cm3": 6e+19, "valence_top_at": "M", "distance_to_the_next_valence_band_eV": 0.0}, "ground_state": {"method": "r²SCAN", "program": "dft", "energy_above_hull_meV_per_atom": 63, "magnetic_order": "none"}, "notes_on_the_results": {"notes": ["Two bands meet at the valence top, to within 5 meV.", "The remaining notes are on the crystal's structure and ground state.", "Another structure of this formula, one from the Materials Project in space group R3, lies 49 meV per atom below the crystal."]}, "run_times": {"this_property": ["r²SCAN single point with band energies, 2 runs (10 atoms, 72 k-points): 8 s (bands at 1 k-point) and 15 s (bands at 54 k-points) on 4 vCPUs (Intel Xeon).", "r²SCAN single point with band energies, 5 runs (10 atoms, 72 k-points): from 11 s (bands at 248 k-points) to 15 s (bands at 214 k-points) on 16 vCPUs (Intel Xeon), summing to 65 s.", "BoltzTraP2, band interpolation and Boltzmann transport (10 atoms, 3 bands, 652 irreducible k-points): 21 s on 4 vCPUs (Intel Xeon).", "Together these used 20 vCPU-minutes."]}}